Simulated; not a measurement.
{"formula": "Ta4Cr3Fe", "space_group": "Pmmm", "property": "electric field gradients and quadrupole couplings", "method": {"name": "r²SCAN", "program": "dft", "known_error": "In our tests on 74 crystals, none a known magnet or with a U, 83 quadrupole couplings lay typically 10% from the measured ones, but small ones can be far off, and in four salts with nearly degenerate d orbitals Fe's Mössbauer splittings were mostly 1.6 to 3 times too large."}, "notes": ["The gradients are for atoms at rest. Vzz is the tensor's principal value of largest size. A coupling is the size of eQVzz/h, for the isotope's tabulated quadrupole moment Q (Stone, IAEA, INDC(NDS)-0833, 2021). A site's number counts its element's sites in the structure's order.", "Spin–orbit coupling is left out, which can move the gradients at and beside Ta. In our tests it moved some heavy elements' by next to nothing, and Bi's in Bi₂Se₃ by over half.", "The gradients are those of the magnetic state, whose order, uneven filling of the orbitals or slight distortion can give a site a gradient or an asymmetry that the structure's symmetry forbids. Where it makes a site's atoms differ, the largest is given. An NQR line leaves out the hyperfine field of that order, which would split it.", "The remaining notes are on the crystal's structure and ground state.", "r²SCAN puts the magnetic metals Cr, Fe and Co too low in energy beside many of their compounds, so one that has been made can seem unstable, most of all where that element is among its competing phases.", "r²SCAN can give a metal moments that are too large, or that the real one lacks, and can choose the wrong order."], "caution": "Some of these results are doubtful; see the notes after them.", "values": {"sites": {"Ta1": {"Vzz_1e21_V_per_m2": -1.2, "asymmetry": 0.81, "isotope": "181Ta", "quadrupole_coupling_size_MHz": 91.7, "highest_NQR_line_MHz": 18.3}, "Ta2": {"Vzz_1e21_V_per_m2": 3.0, "asymmetry": 0.12, "isotope": "181Ta", "quadrupole_coupling_size_MHz": 230, "highest_NQR_line_MHz": 49.2}, "Ta3": {"Vzz_1e21_V_per_m2": 1.46, "asymmetry": 0.7, "isotope": "181Ta", "quadrupole_coupling_size_MHz": 112, "highest_NQR_line_MHz": 22.7}, "Cr1": {"Vzz_1e21_V_per_m2": 0.14, "asymmetry": 0.45, "Vzz_axis": "along a", "isotope": "53Cr", "quadrupole_coupling_size_MHz": 0.512, "highest_NQR_line_MHz": 0.265}, "Cr2": {"Vzz_1e21_V_per_m2": -1.25, "asymmetry": 0.1, "Vzz_axis": "along a", "isotope": "53Cr", "quadrupole_coupling_size_MHz": 4.53, "highest_NQR_line_MHz": 2.27}, "Fe": {"Vzz_1e21_V_per_m2": 1.9, "asymmetry": 0.19}}}, "structure": {"cell": {"a": 3.083, "b": 4.355, "c": 8.689}, "sites": [["Ta", "1a", 0, 0, 0], ["Ta", "1c", 0, 0, 0.5], ["Ta", "2r", 0, 0.5, 0.2529], ["Cr", "1f", 0.5, 0.5, 0], ["Cr", "2s", 0.5, 0, 0.2518], ["Fe", "1h", 0.5, 0.5, 0.5]], "relaxed_in": "r²SCAN", "starting_structure": "a calculated one from the Alexandria database"}, "ground_state": {"method": "r²SCAN", "program": "dft", "energy_above_hull_meV_per_atom": 68, "magnetic_order": "ferrimagnetic"}, "notes_on_the_results": {"notes": ["At Cr1, a coarser mesh of k-points changes the gradient by 28%.", "By Löwdin's projections, Cr1's d orbitals hold 5.24 electrons, and dxy + dx²−y² − (dxz + dyz)/2 − dz² is 0.00, with z along the axis of Vzz; Cr2's d orbitals hold 5.31 electrons, and dxy + dx²−y² − (dxz + dyz)/2 − dz² is −0.01, with z along the axis of Vzz. These counts move charge from anions to cations, so they compare only between sites with like neighbours, and to about 0.03 electron. A positive imbalance makes Vzz more positive, but uneven p orbitals, which aren't counted, often outweigh it.", "At Ta1, Ta2, Ta3 and Fe, a coarser mesh of k-points may change the gradient by up to a quarter, or by 0.04 × 10²¹ V/m² where it is small.", "Where the asymmetry is near 1, Vzz's sign and axis say little."]}, "run_times": {"this_property": ["r²SCAN single point with electric field gradients, 2 runs (8 atoms, spin-polarised): 49 s (1,584 k-points) and 3.4 min (3,328 k-points) on 16 vCPUs.", "r²SCAN single point (8 atoms, 704 k-points, spin-polarised): 76 s on 16 vCPUs (Intel Xeon).", "Together these used 87 vCPU-minutes."]}}